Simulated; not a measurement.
{"formula": "Mg5Ag2Ga12", "space_group": "C2/m", "property": "Bader charges", "method": {"name": "r²SCAN, with Bader's analysis of the density", "program": "our DFT code", "known_error": "In our tests on over 100 crystals, our DFT code's and VASP's mean charges of an element differed by 0.01 e in the median, and by about 0.3 e at most, in perchlorates, where our DFT code's match a calculation with all the electrons."}, "notes": ["Sites are numbered by element in the order of the structure's list, and are given only where an element's atoms differ by 0.05 e or more.", "A Bader charge is not an oxidation state: in a salt it's usually smaller, and in an alloy it also counts how the atoms share the space.", "Our own script averages the atoms' charges, and gives any maximum of the density on a bond between two like atoms of a non-metal or metalloid to those atoms.", "Electrons between the atoms, as in an electride, count as an atom's unless the density has a maximum there."], "values": {"mean_charges_e": {"Mg": 1.54, "Ag": -0.56, "Ga": -0.55}, "charges_of_unlike_sites_e": {"Ga1": -0.41, "Ga2": -0.39, "Ga3": -0.66, "Ga4": -0.59}, "mean_basin_volumes_Å3": {"Mg": 6.9, "Ag": 20.4, "Ga": 22.9}}, "structure": {"cell": {"a": 12.851, "b": 8.623, "c": 6.325, "beta": 91.7}, "sites": [["Mg", "2a", 0, 0, 0], ["Mg", "4i", 0.2745, 0, 0.9424], ["Mg", "4i", 0.3257, 0, 0.4652], ["Ag", "4h", 0, 0.266, 0.5], ["Ga", "4i", 0.1133, 0, 0.551], ["Ga", "4i", 0.4922, 0, 0.8001], ["Ga", "8j", 0.1366, 0.2452, 0.8215], ["Ga", "8j", 0.1607, 0.2049, 0.2348]], "relaxed_in": "r²SCAN", "starting_structure": "a calculated one from the Alexandria database"}, "ground_state": {"method": "r²SCAN", "program": "our DFT code", "energy_above_hull_meV_per_atom": 87, "magnetic_order": "none"}, "run_times": {"this_property": ["Our DFT code, r²SCAN single point with Bader charges (19 atoms, 256 k-points): 15 s on 16 vCPUs (AMD EPYC)."]}}